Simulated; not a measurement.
{"material": "amorphous Zr₀.₉Al₀.₁O₁.₉₅ on monolayer WSe₂", "family": "amorphous insulators on monolayer channels", "design": {"channel": "WSe2", "host": "Zr", "guest": "Al", "share": 0.1, "nitrogen": 0}, "what": "one cell of amorphous Zr₀.₉Al₀.₁O₁.₉₅", "formula": "Al4Zr31O68", "method": "Quenched from the melt with the learned potential PET-MAD, which also gave the vibrations, and relaxed with its cell in r²SCAN (our DFT code). The gap with vibrations is from one snapshot, so its difference from the gap at rest is noisy. A gap is at Γ. It passes over one filled level for every 20 anions, and up to as many empty ones that are spread over fewer than ten atoms. The optical permittivity is from r²SCAN in VASP.", "check_against_measurements": {"summary": "This method failed its check, against 20 barriers for holes by photoemission on MoS₂ and WS₂ of one or more layers. A change of insulator was 1.31 eV off (root mean square), where 0.5 was allowed and predicting no change gives 1.28. The values were 1.0 eV off, and the worst, one each of TiO₂ and ZnO, 2.5 eV. Three changes of channel on silica were 0.95 eV off, against 0.57. Six conduction edges by internal photoemission were from 0.4 eV too low to 1.4 eV too high. These figures are from before hydrogen was tethered to the anions in the melt. The channel's gap, which the barrier for electrons subtracts, is unchecked, as are the density, the permittivity and the bonds.", "properties": {}}, "caveats": ["By our own rule, a cell is partly crystallised if its cations' strongest Bragg peak is over half a perfect crystal's. Glassy ones have 0.15 to 0.4 of it, and some lie between.", "The hybrid's gaps of these glasses can miss those of real films by about 2 eV either way. Silica's is 9.9 eV against a measured 8.9 (Afanas'ev and Stesmans, 2000)."], "quench_ps": 13.8, "partly_crystallised": false, "density_g_cm3": 4.949, "optical_permittivity_zz": 4.291, "gap_ev": {"r2scan": 4.266, "hse06": 5.339, "dielectric_dependent_pbe0": 5.947, "dielectric_dependent_pbe0_with_vibrations": 5.422}, "cations": {"Al": {"anions_around": 4.75, "median_bond_angstrom": 1.832}, "Zr": {"anions_around": 6.258, "median_bond_angstrom": 2.121}}, "largest_force_left_ev_angstrom": 0.035, "structure_from_learned_potential": {"lattice_angstrom": [[11.06, 0.0, 0.0], [0.0, 11.06, 0.0], [0.0, 0.0, 11.06]], "sites_fractional": [["O", 0.2611, 0.7683, 0.4222], ["Zr", 0.2621, 0.9602, 0.2316], ["Zr", 0.6642, 0.7567, 0.5561], ["Zr", 0.0701, 0.5028, 0.9324], ["O", 0.5528, 0.7258, 0.0433], ["O", 0.003, 0.6188, 0.5476], ["O", 0.287, 0.0098, 0.5953], ["Zr", 0.9772, 0.0335, 0.7045], ["Zr", 0.4548, 0.9605, 0.5523], ["Zr", 0.0181, 0.754, 0.1627], ["O", 0.1466, 0.0171, 0.3604], ["O", 0.9408, 0.3778, 0.5408], ["Zr", 0.1577, 0.2794, 0.7783], ["Zr", 0.4801, 0.1358, 0.3225], ["O", 0.9948, 0.3765, 0.7883], ["O", 0.6404, 0.9357, 0.6229], ["O", 0.8388, 0.6614, 0.2217], ["O", 0.3753, 0.5758, 0.5903], ["Zr", 0.6337, 0.685, 0.21], ["O", 0.4516, 0.4799, 0.3366], ["Zr", 0.5443, 0.4571, 0.973], ["Al", 0.2797, 0.0286, 0.7589], ["O", 0.7278, 0.2714, 0.4435], ["O", 0.1176, 0.1466, 0.652], ["O", 0.6431, 0.865, 0.894], ["O", 0.8121, 0.4745, 0.3596], ["O", 0.3919, 0.8993, 0.0839], ["Zr", 0.9124, 0.2959, 0.3787], ["O", 0.5562, 0.4158, 0.5435], ["Zr", 0.5721, 0.9264, 0.0721], ["O", 0.0296, 0.9158, 0.5482], ["O", 0.7572, 0.1239, 0.738], ["Zr", 0.8477, 0.2779, 0.8718], ["O", 0.7873, 0.3105, 0.2098], ["O", 0.4157, 0.708, 0.8767], ["O", 0.4923, 0.7893, 0.5014], ["O", 0.5932, 0.0838, 0.9672], ["Zr", 0.3108, 0.6073, 0.7632], ["O", 0.2017, 0.7902, 0.1673], ["O", 0.2045, 0.4677, 0.7922], ["O", 0.829, 0.1474, 0.0281], ["O", 0.0133, 0.5874, 0.0882], ["Zr", 0.723, 0.118, 0.5406], ["O", 0.9192, 0.8753, 0.768], ["O", 0.671, 0.3218, 0.9541], ["O", 0.2371, 0.4924, 0.4106], ["Al", 0.4106, 0.4034, 0.1928], ["O", 0.3474, 0.2393, 0.4138], ["O", 0.661, 0.5082, 0.1469], ["Al", 0.5811, 0.7161, 0.8768], ["O", 0.9377, 0.1292, 0.2772], ["O", 0.0083, 0.8613, 0.0113], ["Zr", 0.3625, 0.4004, 0.5151], ["O", 0.1879, 0.7278, 0.6958], ["O", 0.1463, 0.9484, 0.7946], ["O", 0.7472, 0.0128, 0.4043], ["O", 0.9034, 0.407, 0.9929], ["O", 0.4422, 0.3071, 0.0501], ["O", 0.987, 0.1555, 0.8443], ["Zr", 0.6367, 0.4214, 0.3714], ["O", 0.1973, 0.6604, 0.9416], ["O", 0.5451, 0.3022, 0.2517], ["O", 0.9835, 0.6158, 0.8144], ["O", 0.353, 0.1181, 0.1891], ["O", 0.2755, 0.1548, 0.8626], ["Zr", 0.353, 0.7129, 0.0616], ["Zr", 0.9217, 0.9682, 0.3951], ["Zr", 0.1182, 0.762, 0.526], ["Zr", 0.3962, 0.657, 0.4063], ["O", 0.1033, 0.2708, 0.4017], ["O", 0.6332, 0.6341, 0.3946], ["Zr", 0.8595, 0.4788, 0.1571], ["Zr", 0.9661, 0.0537, 0.1109], ["O", 0.4426, 0.9956, 0.752], ["Zr", 0.9178, 0.497, 0.6661], ["O", 0.9105, 0.1109, 0.5344], ["Zr", 0.6184, 0.0149, 0.803], ["O", 0.7658, 0.5923, 0.5898], ["O", 0.0071, 0.4204, 0.2623], ["Zr", 0.0585, 0.7932, 0.8461], ["O", 0.1528, 0.3301, 0.9699], ["O", 0.3955, 0.9774, 0.3687], ["Zr", 0.2009, 0.1444, 0.4856], ["O", 0.4695, 0.4639, 0.8025], ["O", 0.5353, 0.1173, 0.5053], ["O", 0.2582, 0.3525, 0.1958], ["O", 0.6581, 0.5732, 0.8879], ["O", 0.5913, 0.6925, 0.7111], ["O", 0.7663, 0.3988, 0.7399], ["Zr", 0.6225, 0.5036, 0.7017], ["O", 0.681, 0.8528, 0.1906], ["O", 0.023, 0.7448, 0.354], ["O", 0.1468, 0.0766, 0.1036], ["Zr", 0.667, 0.2165, 0.1051], ["Zr", 0.8763, 0.6427, 0.4121], ["Al", 0.1577, 0.3935, 0.3124], ["O", 0.5991, 0.0723, 0.1973], ["O", 0.9291, 0.9116, 0.2169], ["O", 0.4076, 0.5308, 0.085], ["O", 0.2751, 0.3009, 0.6311], ["O", 0.8163, 0.8042, 0.4655], ["O", 0.4425, 0.713, 0.2422], ["Zr", 0.2726, 0.2166, 0.0477]]}, "structure_after_r2scan": {"lattice_angstrom": [[10.956, -0.115, -0.189], [-0.115, 11.208, -0.247], [-0.189, -0.247, 11.004]], "sites_fractional": [["O", 0.2616, 0.7678, 0.4337], ["Zr", 0.2674, 0.9676, 0.2213], ["Zr", 0.6674, 0.7597, 0.5663], ["Zr", 0.0703, 0.5021, 0.9338], ["O", 0.5566, 0.7268, 0.0484], ["O", 0.9992, 0.6217, 0.5494], ["O", 0.2866, 0.004, 0.5781], ["Zr", 0.9889, 0.021, 0.7035], ["Zr", 0.4551, 0.9562, 0.5438], ["Zr", 0.0184, 0.7549, 0.1683], ["O", 0.1606, 0.0252, 0.3504], ["O", 0.9455, 0.3726, 0.5377], ["Zr", 0.1571, 0.2837, 0.7766], ["Zr", 0.4933, 0.1369, 0.3269], ["O", 0.9931, 0.3766, 0.7861], ["O", 0.6385, 0.9341, 0.6315], ["O", 0.8347, 0.6605, 0.2195], ["O", 0.3809, 0.5767, 0.591], ["Zr", 0.6345, 0.6847, 0.2138], ["O", 0.4548, 0.48, 0.3372], ["Zr", 0.5438, 0.4543, 0.9703], ["Al", 0.272, 0.0369, 0.7433], ["O", 0.727, 0.2728, 0.4387], ["O", 0.136, 0.1332, 0.6583], ["O", 0.6418, 0.8689, 0.9028], ["O", 0.8174, 0.4738, 0.3577], ["O", 0.3962, 0.8939, 0.0849], ["Zr", 0.9134, 0.2991, 0.3679], ["O", 0.5578, 0.4145, 0.5445], ["Zr", 0.577, 0.9257, 0.0802], ["O", 0.0298, 0.9218, 0.5351], ["O", 0.7254, 0.1447, 0.749], ["Zr", 0.8419, 0.2775, 0.8629], ["O", 0.7925, 0.3107, 0.201], ["O", 0.4176, 0.7057, 0.8786], ["O", 0.4983, 0.7835, 0.4981], ["O", 0.5769, 0.0818, 0.9745], ["Zr", 0.3089, 0.6077, 0.7602], ["O", 0.2034, 0.7928, 0.1698], ["O", 0.2014, 0.4702, 0.79], ["O", 0.8263, 0.1368, 0.0273], ["O", 0.0133, 0.5889, 0.0903], ["Zr", 0.7178, 0.1386, 0.5542], ["O", 0.9237, 0.865, 0.7595], ["O", 0.6702, 0.3203, 0.9496], ["O", 0.2411, 0.4928, 0.4074], ["Al", 0.4166, 0.4032, 0.1896], ["O", 0.3537, 0.2376, 0.4134], ["O", 0.6578, 0.5049, 0.1446], ["Al", 0.5844, 0.7172, 0.883], ["O", 0.9246, 0.1243, 0.2863], ["O", 0.0065, 0.8602, 0.014], ["Zr", 0.3651, 0.4008, 0.5145], ["O", 0.1861, 0.7252, 0.6982], ["O", 0.1497, 0.9447, 0.7911], ["O", 0.7243, 0.0191, 0.4176], ["O", 0.9052, 0.4056, 0.9904], ["O", 0.4483, 0.3063, 0.0487], ["O", 0.9795, 0.1578, 0.8302], ["Zr", 0.6386, 0.4256, 0.3766], ["O", 0.1981, 0.661, 0.9441], ["O", 0.5479, 0.3019, 0.2534], ["O", 0.9837, 0.6143, 0.8168], ["O", 0.3639, 0.1203, 0.1826], ["O", 0.2761, 0.1594, 0.8592], ["Zr", 0.3541, 0.7096, 0.0641], ["Zr", 0.8938, 0.972, 0.4001], ["Zr", 0.1149, 0.7672, 0.5275], ["Zr", 0.3879, 0.6525, 0.4067], ["O", 0.1058, 0.2698, 0.3925], ["O", 0.6484, 0.6312, 0.3957], ["Zr", 0.8588, 0.4786, 0.1531], ["Zr", 0.9602, 0.0482, 0.1158], ["O", 0.4343, 0.9964, 0.7459], ["Zr", 0.9208, 0.4966, 0.6619], ["O", 0.9002, 0.1038, 0.555], ["Zr", 0.6073, 0.0157, 0.8086], ["O", 0.7668, 0.592, 0.5938], ["O", 0.0098, 0.4184, 0.2561], ["Zr", 0.0605, 0.7897, 0.8486], ["O", 0.1586, 0.3344, 0.9659], ["O", 0.41, 0.9752, 0.3566], ["Zr", 0.2047, 0.1496, 0.4826], ["O", 0.47, 0.4622, 0.7965], ["O", 0.5305, 0.1198, 0.5175], ["O", 0.2629, 0.3491, 0.1936], ["O", 0.6596, 0.5749, 0.8929], ["O", 0.5971, 0.6949, 0.7181], ["O", 0.767, 0.4007, 0.7347], ["Zr", 0.626, 0.5093, 0.7061], ["O", 0.6773, 0.8537, 0.2103], ["O", 0.0253, 0.7306, 0.3546], ["O", 0.1413, 0.0829, 0.0992], ["Zr", 0.6603, 0.2175, 0.0996], ["Zr", 0.8697, 0.6446, 0.4123], ["Al", 0.1602, 0.3901, 0.3066], ["O", 0.6112, 0.0769, 0.2012], ["O", 0.9288, 0.9089, 0.2245], ["O", 0.4076, 0.5268, 0.0807], ["O", 0.2661, 0.3076, 0.6226], ["O", 0.8149, 0.8081, 0.4699], ["O", 0.4404, 0.7049, 0.2459], ["Zr", 0.272, 0.2146, 0.0449]]}, "run_times": ["r²SCAN and HSE06 on the channel in our DFT code, 2 runs (3 to 12 atoms): 24 to 45 s each on 16 vCPUs (AMD EPYC, Intel Xeon).", "melt, quench and vibrations of the glass with PET-MAD, 6 runs (103 atoms): 2,084 to 2,220 s each on 4 vCPUs (AMD EPYC).", "r²SCAN relaxation of the glass in our DFT code, 6 runs (103 atoms): 127 to 911 s each on 16 vCPUs (AMD EPYC, Intel Xeon).", "levels of the glass in our DFT code, once with HSE06 and twice with dielectric-dependent PBE0, 6 runs (103 atoms): 203 to 425 s each on 16 vCPUs (AMD EPYC, Intel Xeon).", "melt and quench of the film with PET-MAD, 16 runs (130 atoms): 946 to 2,653 s each on 4 vCPUs (AMD EPYC, Intel Xeon).", "relaxation of the sheet on the film with PET-MAD and D3, 16 runs (166 atoms): 270 to 628 s each on 4 vCPUs (AMD EPYC, Intel Xeon).", "r²SCAN+rVV10 relaxation of the stack in our DFT code, 16 runs (166 atoms): 73 to 210 s each on 16 vCPUs (AMD EPYC, Intel Xeon)."]}